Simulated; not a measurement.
{"formula": "AgInTe2", "space_group": "I-42d", "property": "vacancy", "of": {"defect": "In vacancy", "charge": 0}, "method": {"name": "r²SCAN+rVV10 supercell, relaxed in a fixed cell", "program": "dft", "known_error": "In 25 pure metals the vacancy's energy was 0.3 eV from the measured one on average and up to 1.1 eV off, and five vacancies other than O's in compounds with a gap were 0.2 to 1.1 eV too low; no alloy or metallic compound was checked, and of magnetic compounds only two oxides, whose O vacancies were 0.3 and 0.9 eV too high."}, "notes": ["It is in a supercell of 64 atoms that repeats every 13.0 Å.", "In the compound the chemical potential of In is at most its element's, and wherever it is lower, the vacancy costs less by as much.", "This functional tends to spread holes that may really be localised, with a distortion and a deep level, and no starting structure was made to localise a single one.", "Only the neutral defect was calculated, though in a crystal with a gap a charged one may cost less.", "The values leave out spin–orbit coupling.", "The remaining notes are on the crystal's structure and ground state.", "r²SCAN+rVV10 puts Cu's and Ag's filled d levels too high, so such a compound's gap is typically 0.6 to 1.1 eV too narrow, and can close.", "With spin–orbit coupling a gap in r²SCAN+rVV10 is usually too narrow, so it needn't be nearer the real one than the gap without."], "caution": "Some of these results are doubtful; see the notes after them.", "structure": {"cell": {"a": 6.476, "c": 12.758}, "sites": [["Ag", "4a", 0, 0, 0], ["In", "4b", 0, 0, 0.5], ["Te", "8d", 0.2457, 0.25, 0.125]], "relaxed_in": "r²SCAN+rVV10", "starting_structure": "a measured one from the Crystallography Open Database"}, "values": {"formation_energy_with_its_atom_put_in_its_element_eV": 2.75, "the_same_with_no_atom_moved_eV": 3.46, "element_as": "fcc In (space group Fm-3m)", "change_of_net_moment_muB": null}, "ground_state": {"method": "r²SCAN+rVV10", "program": "dft", "energy_above_hull_meV_per_atom": 0, "magnetic_order": "none"}, "notes_on_the_results": {"notes": ["Relaxing moves the nearest atoms: 4 Te by 0.38 Å inwards.", "It has no moment in this cell, where both spins share an odd number of electrons equally, though a lone vacancy would have at least one unpaired. The crystal's gap in r²SCAN+rVV10 is 0.56 eV, and the vacancy leaves 3.0 holes in the valence band or near it. Electrons or holes crowd the band of so small a cell, and an estimate of that, 0.11 eV, has been taken off the energy. Even so, the vacancy's energy can lie 0.5 eV from a lone one's.", "A learned potential (PET-OMat) gave DFT its first guess, and found no other low minimum by pushing the atoms around this vacancy. From the undistorted crystal, DFT reached the same energy. Three further starting structures for DFT had a new bond between two of the vacancy's anions, or one anion moved into the empty site. Those gave no clearly lower form. Also relaxed: the same site from a starting structure with bonded anions, 0.17 eV higher (its largest move is Te's 0.89 Å and its shortest new contact is Te–Te at 2.86 Å). A hybrid might put the form with bonded anions lowest, since a functional without exact exchange favours holes that are spread out. HSE with 34.5% exact exchange and spin–orbit coupling puts the Te–Te pair of CdTe's Cd vacancy 0.52 eV under the tetrahedral form (Kavanagh et al., arXiv:2103.00984)."]}, "run_times": {"this_property": ["The learned potential PET-OMat, relaxations of a supercell with a vacancy (63 atoms, 1 defect position): 41 s on 16 vCPUs (AMD EPYC).", "r²SCAN+rVV10 relaxation in a fixed cell, 6 runs (9 k-points): from 54 s (64 atoms, 5 steps) to 3.8 min (63 atoms, 12 steps) on 16 vCPUs (AMD EPYC), summing to 12 min.", "r²SCAN+rVV10 single point, 13 runs (63 atoms): from 41 s (9 k-points) to 2.2 min (9 k-points, spin-polarised) on 16 vCPUs (AMD EPYC), summing to 18 min.", "r²SCAN+rVV10 single point (8 atoms, 72 k-points): 11 s on 4 vCPUs (AMD EPYC).", "Together these used 8.3 vCPU-hours.", "Its runs, timed or not, include those on the perfect crystal, but not any shared ones behind its element's energy."]}}